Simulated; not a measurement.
{"formula": "Ba4RhPt", "space_group": "P2_1/c", "property": "relaxed structure and formation energy", "method": {"name": "r²SCAN", "program": "dft", "known_error": "On alloys and other crystals with few anions or none in our tests, it missed measured formation enthalpies by 0.05 eV per atom and volumes by 1.5% on average. Its competing phases and elements may have used any of our builds. Put on one zero, their energies agreed within 0.13 meV per atom in nine of ten, but about one magnetic run in fifty ended in another state."}, "notes": ["In our tests the cohesive energies of 22 transition metals missed by 0.4 eV per atom on average, and a compound carries its elements' errors in proportion.", "The states at the Fermi level are averaged over about 0.1 eV.", "A label such as Ba1 counts that element's sites, in the structure's order.", "The formation energy is relative to bcc Ba, fcc Rh and fcc Pt.", "Our list of phases has no other structure of this formula, so none was compared."], "values": {"formation_energy_eV_per_atom": -0.453, "energy_above_hull_meV_per_atom": null, "cohesive_energy_eV_per_atom": 3.66, "band_gap_eV": 0.0, "states_at_fermi_level_per_eV_per_atom": 0.59, "unenhanced_sommerfeld_coefficient_mJ_per_K2_per_mol_of_atoms": 1.4, "density_g_per_cm3": 5.55, "volume_Å3_per_atom": 42.23, "magnetic_order": "antiferromagnetic", "kind_of_order_is_decided_in_this_method": true, "net_moment_μB_per_formula_unit": 0.0, "dimensions_of_bonding": 3, "is_polar": false, "nearest_neighbours_Å": {"Ba–Rh": 3.06, "Ba–Pt": 3.13}, "neighbours": {"Ba1": "2 Rh at 3.10 and 3.13 Å and 1 Pt at 3.15 Å", "Ba2": "1 Rh at 3.06 Å and 2 Pt at 3.13 and 3.18 Å", "Rh": "6 Ba (2 at 3.06, 2 at 3.10 and 2 at 3.13 Å) [octahedron, angles 85 to 95°]", "Pt": "6 Ba (2 at 3.13, 2 at 3.15 and 2 at 3.18 Å) [octahedron, angles 83 to 97°]"}, "lowest_mixture_of_other_formulas": [{"formula": "Ba2Pt", "space_group": "R-3m", "share_of_atoms": 0.5, "formation_energy_eV_per_atom": -0.723, "structure_is_from": "Alexandria"}, {"formula": "Ba3Rh", "space_group": "C2/m", "share_of_atoms": 0.333, "formation_energy_eV_per_atom": null, "structure_is_by_analogy": true}, {"formula": "BaRh", "space_group": "R-3m", "share_of_atoms": 0.167, "formation_energy_eV_per_atom": null, "structure_is_from": "Alexandria"}], "energy_above_that_mixture_meV_per_atom": null}, "structure": {"cell": {"a": 8.722, "b": 7.415, "c": 8.732, "beta": 116.18}, "sites": [["Ba", "4e", 0.1453, 0.2009, 0.3465], ["Ba", "4e", 0.3455, 0.6916, 0.6435], ["Rh", "2a", 0, 0, 0], ["Pt", "2d", 0.5, 0, 0.5]], "relaxed_in": "r²SCAN", "before_relaxation": {"source": "a calculated one from the Alexandria database", "space_group": "P2_1/c", "cell": {"a": 8.834, "b": 7.44, "c": 8.833, "beta": 116.18}, "sites": [["Ba", "4e", 0.1514, 0.2119, 0.3418], ["Ba", "4e", 0.3416, 0.7033, 0.6492], ["Rh", "2a", 0, 0, 0], ["Pt", "2d", 0.5, 0, 0.5]]}}, "notes_on_the_results": {"notes": ["DFT reaches this structure both by itself and after a learned potential has taken the relaxation's first steps. No distortion of lower symmetry was looked for, except any that an order of spins or orbitals brings, so the crystal may be unstable against one.", "The hull is built from a list of measured and predicted phases of these elements, in the same method. Most of those were relaxed by a learned potential and then loosely by DFT, which in a few left the potential's cell as it was. Unlike the crystal, the competing phases and elements weren't searched for opposed orders of spins that no one atom holds, which could lower some of them.", "The relaxed crystal is itself among the listed phases, one from Alexandria.", "Each spin is spread over several atoms or lies between them. The spin density's absolute value adds up to 0.88 μB per formula unit, and the moments within atomic spheres, without their signs, to 0.05. The state that counts as parallel spins has a net moment of 0.47 μB per formula unit. DFT often gives a metal weak moments that the real one lacks, so this one's may not be real.", "Its bands and formation energy have no values with spin–orbit coupling, since the run with it ended with other moments than the run without, which may or may not be the coupling's doing. Those runs have no gap, with the coupling or without it."]}, "run_times": {"relaxation_and_ground_state": ["The learned potential PET-MAD, first guess at the structure, which DFT may not use (12 atoms): 15 s on 4 vCPUs (AMD EPYC).", "r²SCAN single point, 3 runs (12 atoms): from 19 s (64 k-points, light settings) to 50 s (3×3×3 k-mesh, spin-polarised) on 4 vCPUs (AMD EPYC), summing to 1.9 min.", "r²SCAN single point, 7 runs (spin-polarised, light settings): from 13 s (12 atoms, 64 k-points) to 73 s (24 atoms, 32 k-points) on 16 vCPUs (AMD EPYC), summing to 3.8 min.", "r²SCAN relaxation, 5 runs (12 atoms): from 11 s (36 k-points, spin-polarised, 3 steps) to 90 s (100 k-points, spin-polarised, 5 steps) on 16 vCPUs (AMD EPYC), summing to 4.5 min.", "r²SCAN single point, 26 runs (spin-polarised): from 27 s (12 atoms, 36 k-points, light settings) to 8.2 min (12 atoms, 192 k-points) on 4 vCPUs (Intel Xeon), summing to 69 min.", "r²SCAN single point, 5 runs (24 atoms, spin-polarised): from 1.8 min to 21 min (both of those: 96 k-points) on 16 vCPUs (Intel Xeon), summing to 54 min.", "r²SCAN relaxation (24 atoms, 96 k-points, spin-polarised, 2 steps): 6.0 min on 16 vCPUs (Intel Xeon).", "r²SCAN single point with band energies (24 atoms, 96 k-points, bands at 93 k-points, spin-polarised): 45 min on 16 vCPUs (Intel Xeon).", "r²SCAN single point with density of states (24 atoms, 20 k-points, 160-point k-mesh for the density of states, spin-polarised): 2.9 min on 16 vCPUs (Intel Xeon).", "r²SCAN+SOC single point with density of states (24 atoms, 20 k-points, 160-point k-mesh for the density of states): 45 min on 16 vCPUs (Intel Xeon).", "Together these used 48 vCPU-hours."]}}